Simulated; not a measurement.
{"fragment": "F", "formula": "F", "covered_by": "F*, 12 in the cell, or 9.7 a nm²", "face": "tetragonal MoSi₂(112)", "about": "Part of a network of reactions for the thermal atomic layer deposition of MoSi2 on itself. The slab was cut from the crystal at rev-vdW-DF2's lattice (a = 3.215, c = 7.867 Å), and is 8.3 Å thick, with its lowest 57% of atoms held and Si outermost. In rev-vdW-DF2 it had the lowest surface energy of 19 endings of 9 low-index faces that aren't polar, each in its smallest cell, at chemical potentials midway between those of the film's equilibria with its two neighbouring solids. In rev-vdW-DF2's tests of this slab with Cl, CO and an adatom, a finer k-mesh than the energies' moved an energy of adsorption by up to 0.02 eV (1.8%), a wider cell (where the site was the same) by 0.03 eV (2.3%), and more held layers by 0.09 eV (7.4%), where the percentages are of those energies' mean size. Its outer atoms shift off their symmetric places, in patterns that lie within 0.02 eV a cell of one another. The film is taken to be this form of the crystal, though it may grow in another, or be amorphous.", "method": "Plane-wave PAW DFT in our DFT code. rev-vdW-DF2 made the structures and vibrations, from starts that learned potentials proposed, and r²SCAN+rVV10, optB88-vdW and RPBE are single points on those structures. optB88-vdW is close kin to rev-vdW-DF2, so their agreement shows little. RPBE has no dispersion, so it binds large fragments too weakly, to the slab and to each other. A star marks what is adsorbed. Energies are electronic, with no zero-point energy unless they say so. PET-MAD ran with D3 dispersion. The slab is Mo24Si60, with its lowest 48 atoms held, in a cell of 1.24 nm² by 25 Å, with a dipole correction. Its k-mesh is 2×2 shifted for structures and 3×3 for energies, which are extrapolated from a Gaussian smearing of 0.2 eV. Each energy had a search for lower electronic states. rev-vdW-DF2's also tested for a magnet, and the other methods have spin only where it found one. In a bond or a structure the slab's atoms are marked (s) and the layer's (l), and z is from the slab's highest atom under the layer alone. Atoms count as bonded within 1.22 times the sum of their covalent radii plus 0.1 Å, and hollows of different stacking aren't told apart. Wavenumbers are with the slab held still, so by the reduced mass the stretch of a bond to one of its atoms is too low, by up to about half where that atom is much the lighter. The layer is held still too, so the stretch of a heavy atom's bond to one of its light atoms can be several times too low. The layer's copies are spectators, and whatever the equation names is added to them. Every structure has that same count, which stay whole on the slab but are arranged anew, and its energy is taken against the layer alone, as its own search arranged it, which needn't be the lowest way. What is added can squeeze the spectators into the rest of a small cell, which can cost more than on a wide face at this coverage. Only a metal atom that is added, bare or in a complex, may bond to spectators, and not if one of its ligands is their like. Any other bond to one counts as another species, and so as another step. Whether such a layer would form, or last at a process's temperature, isn't tested here.", "the_layer_alone_in_rev-vdW-DF2": {"copies_by_their_bonds": {"F to 1 Si": 8, "F to 1 Mo and 1 Si": 3, "F to 2 Si": 1}, "it_rebuilds_the_face": "It moves atoms of the slab by up to about 1.6 Å."}, "known_errors": ["Against 9 binding energies of H, O and small molecules on Ru, Rh and Ir, derived from measurements, the mean absolute error was 0.33 eV (29% of the mean size) in rev-vdW-DF2, 0.49 (43%) in r²SCAN+rVV10, 0.33 (29%) in optB88-vdW and 0.29 (25%) in RPBE. In rev-vdW-DF2, all of them were too strong. RPBE's error is mostly that of NH₃ and two alkanes, which it binds too weakly or not at all. In rev-vdW-DF2, 7 differences between them of over 0.2 eV (0.61 on average) were 25% off, and 100% had the right sign. So rev-vdW-DF2 missed our pass mark (0.2 eV and 25%, with differences under 50% off and 85% right in sign). Trends between faces are barely tested. No measured case had a halogen, a precursor or a large ligand, or was on Mo or a compound.", "That check is of clean faces. Among spectators only two values were checked, water's binding among O on Ru and CO's barrier to burning among O on Rh (with 0.44 of a layer, against the measured 0.5), and the mean absolute error was 0.18 eV (20% of the mean size) in rev-vdW-DF2, 0.33 (37%) in r²SCAN+rVV10, 0.18 (21%) in optB88-vdW and 0.27 (30%) in RPBE. These are too few for a pass.", "A lower arrangement may exist. A fragment that is no step's reactant has seldom had such a start.", "Of 161 random states and tops on covered faces, a search twice as long from another seed found one lower by over 0.1 eV for 29 (18%), by 1.12 eV at most, and only a higher one for 25. It found one for 1 of the 2 that had none.", "In 14 random cases with no spin in the narrower cells, VASP's r²SCAN+rVV10 gave the saddles' heights over their two ends within 0.008 eV of this program's on average (1.0% of their mean size), and 0.04 eV at worst."], "search": "The learned potential PET-MAD relaxed 56 starts, and then 32 changes to the lowest. Some were set aside, as one of the slab's atoms left its site (2 starts). Another learned potential relaxed the lowest again. DFT relaxed 5 of the proposed structures.", "reaction": "F(g) → F*", "its_energy_eV": {"covered": {"rev-vdW-DF2": -4.71, "r²SCAN+rVV10": -4.57, "optB88-vdW": -4.8, "RPBE": -4.15, "range": "0.65 eV, 14% of their mean size (0.23 eV without RPBE)", "signs": "agree"}, "clean": {"rev-vdW-DF2": -5.61, "r²SCAN+rVV10": -5.55, "optB88-vdW": -5.6, "RPBE": -5.22}}, "rise_from_the_clean_face_eV": {"rev-vdW-DF2": 0.9, "r²SCAN+rVV10": 0.97, "optB88-vdW": 0.79, "RPBE": 1.07, "range": "0.28 eV, 30% of their mean size (0.18 eV without RPBE)", "signs": "agree"}, "in_rev-vdW-DF2": {"bonded": "F to 1 Si", "bonded_on_the_clean_face": "F to 1 Si", "bonds_to_the_slab_Å": {"F1–Si(s)": [1.61]}, "bader_charge_e": -0.84, "work_function_eV": {"the_layer_alone": 6.27, "with_it": 6.42}, "to_the_nearest_spectators_Å": ["F1–F(l) 2.47", "F1–F(l) 2.56", "F1–F(l) 2.99"], "structure_Å": "F1 0.00 0.00 1.00; Si(s) 0.97 -0.82 0.00; F(l) 1.65 -1.84 1.05; F(l) 2.23 0.28 -0.23; F(l) 1.23 2.69 0.56"}, "notes_on_the_results": {"doubts": ["F*, with the layer, moves an atom of the slab by about 1.58 Å, so it doesn't simply lie on the face as that was cut."]}, "run_times": ["a search for a fragment's layers with the learned potential PET-MAD (113 atoms): 2,383 s on 16 vCPUs (AMD EPYC).", "anneals by molecular dynamics, and relaxations with a learned potential, and not DFT (96 atoms): 78 s on one shared H100.", "relaxations with a learned potential, and not DFT, 2 runs (96 to 97 atoms): 2 s each on one shared H100.", "rev-vdW-DF2 relaxation of a slab in our DFT code, 10 runs (96 to 97 atoms): 74 to 163 s each on 16 vCPUs (AMD EPYC, Intel Xeon).", "rev-vdW-DF2 single point on a slab in our DFT code, with a search for lower electronic states, 3 runs (96 to 97 atoms): 21 to 409 s each on 16 vCPUs (AMD EPYC, Intel Xeon).", "a search for a fragment's poses with the learned potential PET-MAD (85 atoms): 51 s on 16 vCPUs (AMD EPYC).", "a search for a fragment's poses among spectators with the learned potential PET-MAD (97 atoms): 306 s on 16 vCPUs (Intel Xeon).", "r²SCAN+rVV10 single point on a slab in our DFT code, with a search for lower electronic states, 2 runs (96 to 97 atoms): 105 to 116 s each on 16 vCPUs (AMD EPYC).", "optB88-vdW single point on a slab in our DFT code, with a search for lower electronic states, 2 runs (96 to 97 atoms): 35 to 49 s each on 16 vCPUs (AMD EPYC).", "RPBE single point on a slab in our DFT code, with a search for lower electronic states, 2 runs (96 to 97 atoms): 26 to 33 s each on 16 vCPUs (AMD EPYC).", "rev-vdW-DF2 force constants of an adsorbate by finite differences in our DFT code (97 atoms): 83 s on 16 vCPUs (AMD EPYC)."]}